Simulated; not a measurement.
{"formula": "BaSrPdO3", "space_group": "Imm2", "property": "electronic permittivity and Born charges", "method": {"name": "HSE06 perturbation theory, with the ions held, on the structure from r²SCAN", "program": "dft", "known_error": "In our tests of HSE06 on 19 crystals without moments, the electronic permittivity was typically 2% from the measured one, and at worst 35% too low."}, "notes": ["The indices and the reflectance, at normal incidence, hold well below the gap and above the vibrations, and the polarisability is by Clausius and Mossotti's relation. A single permittivity is a mean over directions, and the single index and the reflectance follow from the mean electronic permittivity. The principal indices are listed lowest first, and the birefringence is their spread.", "Tensors have x along a and y in the plane of a and b, and a Born tensor is that of the atom at its site's listed position, with a row for each direction of the field. An element's sites are numbered in the structure's order.", "The structure's stability wasn't tested in HSE06."], "caution": "Some of these results are doubtful; see the notes after them.", "structure": {"cell": {"a": 3.7, "b": 4.05, "c": 13.061}, "sites": [["Ba", "2a", 0, 0, 0], ["Sr", "2a", 0, 0, 0.2926], ["Pd", "2a", 0, 0, 0.6457], ["O", "2a", 0, 0, 0.486], ["O", "2a", 0, 0, 0.8016], ["O", "2b", 0, 0.5, 0.6596]], "relaxed_in": "r²SCAN", "starting_structure": "a calculated one, made by putting other elements into a structure from the Materials Project or the Crystallography Open Database and relaxing it with the learned potential PET-OMat"}, "values": {"electronic_permittivity": 4.69, "refractive_index": 2.17, "principal_refractive_indices": [2.011, 2.213, 2.264], "birefringence": 0.253, "reflectance_below_the_gap": 0.136, "electronic_polarisability_Å3_per_formula_unit": 12.9, "electronic_permittivity_tensor": [[4.04, 0, 0], [0, 5.13, 0], [0, 0, 4.9]], "born_charges_e": [{"site": "Ba", "mean": 2.82, "tensor": [[2.89, 0, 0], [0, 2.67, 0], [0, 0, 2.9]]}, {"site": "Sr", "mean": 2.57, "tensor": [[2.69, 0, 0], [0, 2.31, 0], [0, 0, 2.72]]}, {"site": "Pd", "mean": 1.52, "tensor": [[-0.55, 0, 0], [0, 2.81, 0], [0, 0, 2.3]]}, {"site": "O1", "mean": -2.38, "tensor": [[-1.97, 0, 0], [0, -1.99, 0], [0, 0, -3.17]]}, {"site": "O2", "mean": -2.24, "tensor": [[-1.63, 0, 0], [0, -1.68, 0], [0, 0, -3.42]]}, {"site": "O3", "mean": -2.29, "tensor": [[-1.43, 0, 0], [0, -4.13, 0], [0, 0, -1.33]]}]}, "ground_state": {"method": "r²SCAN", "program": "dft", "energy_above_hull_meV_per_atom": 15, "magnetic_order": "none"}, "notes_on_the_results": {"notes": ["Where the gap without exact exchange is narrow or closed, as it is here, HSE06's electronic permittivity can be far off.", "The remaining notes are on the crystal's structure and ground state.", "In our tests on compounds of Rh, Ir, Pd, Pt or Au with oxygen or a halogen, so narrow a gap in r²SCAN was typically 45 to 65% narrower than HSE06's, which may itself be too wide."]}, "run_times": {"this_property": ["HSE06 single point (6 atoms, 72 k-points): 11 s on 16 vCPUs (AMD EPYC).", "HSE06 DFPT permittivity and Born charges with their ground state (6 atoms, 72 k-points, further k-points of its own for the field's response): 2.1 min on 16 vCPUs (Intel Xeon).", "Together these used 37 vCPU-minutes."]}}